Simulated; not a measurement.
{"formula": "EuOs2P2", "space_group": "I4/mmm", "property": "Raman spectrum", "method": {"name": "harmonic modes at Γ, from force constants by displacements in r²SCAN", "program": "The DFT code, with our own scripts for the modes and their symmetries", "known_error": "In our tests on 8 metals, half of 23 measured Raman lines were met within 2.1%, but three were 13 to 15% off."}, "notes": ["Only a few kinds of bond are examined in naming a mode's motion, so it may also stretch others.", "The lines' areas aren't calculated.", "Scattering by magnons is left out.", "The k-points can move a metal's low modes far: in our tests a denser mesh raised one by half in one metal, and made a large imaginary one real in another.", "The values leave out spin–orbit coupling.", "The remaining notes are on the crystal's structure and ground state.", "A real form can lie above another if it is made at high pressure or temperature. DFT can also misrank two forms, as r²SCAN puts rutile above anatase, and hcp Co above bcc.", "r²SCAN puts Eu's filled 4f levels too high, which narrows the gap of a compound of divalent Eu or closes it, and its volume can be 5% too small.", "r²SCAN can choose the wrong magnetic order in a metal."], "caution": "Some of these results are doubtful; see the notes after them.", "structure": {"cell": {"a": 4.055, "c": 10.739}, "sites": [["Eu", "2a", 0, 0, 0], ["Os", "4d", 0, 0.5, 0.25], ["P", "4e", 0, 0, 0.3562]], "relaxed_in": "r²SCAN", "starting_structure": "a calculated one from the Materials Project"}, "values": {"lines_allowed_by_symmetry": 4, "strongest_line_cm-1": null, "strongest_line_percent_of_area": null, "strongest_line_efficiency_1e-9_per_cm_per_sr": null, "total_efficiency_1e-9_per_cm_per_sr": null, "lines": [{"frequency_cm-1": 119, "symmetry": "B1g", "kinetic_energy_and_motion": "Os 100%"}, {"frequency_cm-1": 165, "symmetry": "Eg", "kinetic_energy_and_motion": "Os 86%"}, {"frequency_cm-1": 365, "symmetry": "Eg", "kinetic_energy_and_motion": "P 86%; stretches Os–P"}, {"frequency_cm-1": 410, "symmetry": "A1g", "kinetic_energy_and_motion": "P 100%; stretches Os–P"}], "optical_modes_by_where_symmetry_allows_them": {"Raman": "A1g + B1g + 2Eg", "infrared": "2A2u + 2Eu"}}, "ground_state": {"method": "r²SCAN", "program": "dft", "energy_above_hull_meV_per_atom": 8, "magnetic_order": "ferromagnetic"}, "notes_on_the_results": {"notes": ["In r²SCAN the crystal has no gap, so any laser would be in resonance.", "A separate calculation of its harmonic spectrum, by frozen waves, found no imaginary mode at its own wavevectors.", "The remaining notes are on the crystal's structure and ground state.", "The crystal lies 8 meV per atom above another structure of this formula, one from our own calculations in space group Fddd."]}, "run_times": {"this_property": ["r²SCAN finite-difference Γ-point phonons with their ground state (5 atoms, 972 k-points, spin-polarised): 2.0 min on 16 vCPUs (Intel Xeon)."]}}